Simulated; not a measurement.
{"formula": "KTl2NpBr6", "space_group": "P2_1/c", "property": "Bader charges", "method": {"name": "r²SCAN+U (U = 1 eV on Np), with Bader's analysis of the density", "program": "our DFT code", "known_error": "In our tests on over 100 crystals, our DFT code's and VASP's mean charges of an element differed by 0.01 e in the median, and by about 0.3 e at most, in perchlorates, where our DFT code's match a calculation with all the electrons."}, "notes": ["A Bader charge is not an oxidation state: in a salt it's usually smaller, and in an alloy it also counts how the atoms share the space.", "Our own script averages the atoms' charges, and gives any maximum of the density on a bond between two like atoms of a non-metal or metalloid to those atoms.", "The values leave out spin–orbit coupling.", "The remaining notes are on the crystal's structure and ground state.", "The ground state's moments on neptunium are the spins alone, without the orbital moments that spin–orbit coupling brings. The real moments on neptunium, and their order, may be quite different, or they may vanish.", "With spin–orbit coupling a gap in r²SCAN+U is usually too narrow, so it needn't be nearer the real one than the gap without.", "r²SCAN+U can choose the wrong magnetic order, or give one to a crystal that really has none."], "caution": "The crystal's structure or ground state is in some doubt; see the notes after the results.", "structure": {"cell": {"a": 7.711, "b": 8.6, "c": 13.185, "beta": 121.24}, "sites": [["K", "2a", 0, 0, 0], ["Tl", "4e", 0.1992, 0.086, 0.7343], ["Np", "2d", 0.5, 0, 0.5], ["Br", "4e", 0.1374, 0.169, 0.4495], ["Br", "4e", 0.2583, 0.7161, 0.4192], ["Br", "4e", 0.4028, 0.0614, 0.2593]], "relaxed_in": "r²SCAN+U (U = 1 eV on Np)", "starting_structure": "a calculated one from the Alexandria database"}, "values": {"mean_charges_e": {"K": 0.85, "Tl": 0.72, "Np": 2.0, "Br": -0.71}, "mean_basin_volumes_Å3": {"K": 22.2, "Tl": 34.2, "Np": 22.1, "Br": 42.7}}, "ground_state": {"method": "r²SCAN+U", "program": "our DFT code", "energy_above_hull_meV_per_atom": 24, "magnetic_order": "ferromagnetic", "kind_of_order_is_decided_in_this_method": false}, "notes_on_the_results": {"notes": ["The remaining notes are on the crystal's structure and ground state.", "The magnetic order is undecided, since the lowest states are too close to rank with confidence. The spins lie 7.7 Å or more apart and hardly couple, so they would be paramagnetic at all but the lowest temperatures."]}, "run_times": {"this_property": ["Our DFT code, r²SCAN+U single point with Bader charges (20 atoms, 60 k-points, spin-polarised): 88 s on 16 vCPUs (Intel Xeon)."]}}